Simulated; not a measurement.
{"formula": "Zr2Pd2Ga3", "space_group": "C2/m", "property": "optical response and colour of a metal", "method": {"name": "r²SCAN", "program": "dft", "known_error": "In our tests on 21 metals, its reflectance near 633 nm missed the measured one by 4 percentage points in the median, but by 19 to 28 in copper, TiN and AuAl₂, and in an earlier test by 38 in VN."}, "notes": ["The spectrum is that of independent particles, without local fields or spin–orbit coupling. The free electrons' damping isn't calculated, but taken as 0.1 eV. The transitions between bands are smeared by 0.1 eV, and their lifetimes, which would smooth peaks and dips, are left out.", "A reflectance is a flat surface's at normal incidence, and the colour is that of its mirror reflection in daylight. They and ε are means over polarisations. The film is free-standing and has that mean ε, and the sunlight is AM1.5G. The sphere is far smaller than the wavelength, and a value for a range is a mean over photon energy.", "The lowest plasmon is taken as the first energy at which ε₁ rises through zero with an ε₂ under 2, or under 5 if that zero is sharp. The strongest peak of energy loss can lie far higher. Over 8 eV ε₁ often grazes zero, so the plasmon can be many eV wide, and another zero could have counted. Its energy hasn't been tested against measurement."], "structure": {"cell": {"a": 9.776, "b": 3.977, "c": 6.698, "beta": 114.03}, "sites": [["Zr", "4i", 0.3614, 0, 0.2289], ["Pd", "4i", 0.1147, 0, 0.427], ["Ga", "2a", 0, 0, 0], ["Ga", "4i", 0.3433, 0, 0.7854]], "relaxed_in": "r²SCAN", "starting_structure": "a calculated one from the Alexandria database"}, "values": {"unscreened_plasma_energy_of_free_electrons_eV": 3.38, "least_unscreened_plasma_energy_over_polarisations_eV": 2.7, "polarisation_of_plasmon_and_onset": "in the direction in which the crystal conducts best", "lowest_plasmon_eV": 14.82, "interband_onset_eV": null, "reflectance_percent": {"450 nm": 52, "550 nm": 57, "633 nm": 58, "650 nm": 58}, "permittivity_at_633_nm": {"ε1": -0.04, "ε2": 27}, "interband_ε2": {"0.5 eV": 45, "0.75 eV": 36, "1 eV": 34, "1.25 eV": 32, "1.5 eV": 31, "2 eV": 26, "3 eV": 14, "5 eV": 9.9}, "plasmonic_quality_−ε1/ε2_at_633_nm": 0.0, "colour_CIELAB": {"L*": 80, "a*": 0, "b*": 4, "C*": 5}, "sunlight_absorbed_by_an_opaque_piece_percent": 43, "daylight_through_a_10_nm_film_percent": 20, "width_of_hyperbolic_range_eV": 0.0, "absorption_of_a_small_sphere_in_water_um2_per_um3": {"400 to 700 nm": 14, "700 to 1350 nm": 4.1}, "mean_interband_ε2_from_800_to_2500_nm": 34}, "ground_state": {"method": "r²SCAN", "program": "dft", "energy_above_hull_meV_per_atom": 76, "magnetic_order": "none"}, "notes_on_the_results": {"notes": ["The free electrons' plasma energy is 3.38 eV (4.0 along b, 3.3 at 52° from a and 2.7 at 28° from c). The plasmon is given for light polarised in the direction in which the crystal conducts best. That polarisation's ε₁ first rises through zero at 1.05 eV, but with an ε₂ of 29 that is too damped to count as a plasmon. The lowest zero that is sharp, or has little loss, is the plasmon at 14.82 eV.", "For light polarised in the direction in which the crystal conducts best, the ε₂ of the transitions between bands is already over 1 at 0.3 eV, the lowest energy that is looked at, so no onset is given. A clear window, in which it stays under 1 just above the plasmon, is looked for only where the plasmon lies under 5 eV.", "At 633 nm, by axis, ε is −2.6 + 32i nearly perpendicular to the bc plane, −1.2 + 27i along b and 3.7 + 21i at 3° from c. Depending on the polarisation, the reflectance runs from 52 to 62%, a contrast of 10 points.", "The absorption of a small sphere of it in water has no strong, clear peak between 0.5 and 5 eV, but rises to 50 μm² per μm³ by 5 eV. The sphere's plasmon needs ε₁ near −3.5 and a small ε₂.", "From 4.49 eV to 5.73 eV, ε₁ is negative for one polarisation and positive for another, and that is the widest of several such stretches. But to count as hyperbolic it has to be larger in size than ε₂ in both, and no such range is 0.05 eV wide. Within that stretch it comes nearest at 5.20 eV, where ε is −2.2 + 11i along b and 0.74 + 8.4i at 26° from a."]}, "run_times": {"this_property": ["r²SCAN single point with independent-particle optics (7 atoms, 525 k-points, 106 bands, k·p interpolation between the k-points): 67 s on 4 vCPUs (AMD EPYC)."]}}